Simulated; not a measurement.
{"material": "amorphous La₀.₇Mg₀.₃O₁.₃₅ on GaN", "family": "amorphous insulators on GaN and silicon carbide", "design": {"channel": "GaN", "host": "La", "guest": "Mg", "share": 0.3, "nitrogen": 0}, "what": "one periodic stack of amorphous La₀.₇Mg₀.₃O₁.₃₅ and GaN(0001), with two interfaces", "formula": "Ga120La30Mg13H18N120O67", "method": "Quenched from the melt with the learned potential PET-MAD, and partly relaxed in r²SCAN with the channel's inner planes held. The barriers use this stack's line-up, HSE06 edges for the channel, and dielectric-dependent PBE0 edges for the vibrating glass. The channel is two mirrored halves, whose backs are capped with hydrogen and face each other across a gap.", "check_against_measurements": {"summary": "Barriers for holes were compared with 18 photoemission values from three groups, mostly of simple oxides on GaN. A change of insulator within one group's values was 0.63 eV off, against 1.03 eV for predicting no change, but among the metal oxides alone it was hardly better than predicting no change. Barriers for electrons failed the same check (1.6 eV off, no better than no change), and oxynitrides, the interface's own dipole and the other properties are unchecked.", "properties": {"barrier for holes": {"bar": "missed, with an error in a change of 0.63 eV, where 0.5 was allowed and predicting no change gives 1.03", "least_change_taken_as_resolved": "0.65 eV"}}, "failed": {"barrier for electrons": "an error in a change of 1.63 eV, against a bar of 0.50 and 1.60 for predicting no change"}}, "known_limit": "Against 12 measured cases on GaN and SiC, ten of this method's conduction edges were within about 0.8 eV, as often high as low. MgO's was about 3 eV too low, and that of an oxide of Al and Ti 1.5 eV too high. So a change in the barrier for electrons between insulators was no better than predicting none.", "caveats": ["By our own rule, a cell is partly crystallised if its cations' strongest Bragg peak is over half a perfect crystal's. Glassy ones have 0.15 to 0.4 of it, and some lie between.", "The hybrid's gaps of these glasses can miss those of real films by about 2 eV either way. Silica's is 9.9 eV against a measured 8.9 (Afanas'ev and Stesmans, 2000), and MgO's barriers on GaN are 2.3 eV for holes and 0.1 for electrons, against a measured 1.2 and 2.8 (Supardan and colleagues, 2019)."], "against_photoemission": "This very pair wasn't compared. In the check's La₂O₃ on GaN, the barrier for holes is 0.97 eV below one group's measured value. This design may miss by another amount.", "quench_ps": 13.8, "partly_crystallised": false, "strongest_bragg_peak_of_the_cations": 0.196, "barriers_ev": {"electrons": 1.55, "holes": 0.485}, "r2scan_gap_at_one_k_point_ev": 2.001, "largest_force_left_ev_angstrom": 0.042, "structure_from_learned_potential": {"lattice_angstrom": [[9.567, 5.524, 0.0], [-9.567, 5.524, 0.0], [0.0, 0.0, 47.591]], "sites_fractional": [["Ga", 0.0022, 0.5052, 0.5932], ["Ga", 0.1713, 0.8344, 0.5888], ["Ga", 0.0051, 0.0091, 0.5902], ["Ga", 0.1695, 0.3398, 0.59], ["Ga", 0.3327, 0.6678, 0.5904], ["Ga", 0.3356, 0.1726, 0.5903], ["Ga", 0.5026, 0.5058, 0.5926], ["Ga", 0.6715, 0.8586, 0.5873], ["Ga", 0.5008, 0.0025, 0.5823], ["Ga", 0.664, 0.3361, 0.5902], ["Ga", 0.8342, 0.6742, 0.5819], ["Ga", 0.8224, 0.1525, 0.5883], ["N", 0.1654, 0.6649, 0.5758], ["N", 0.335, 0.0051, 0.5752], ["N", 0.1699, 0.1721, 0.5762], ["N", 0.338, 0.5049, 0.5763], ["N", 0.4972, 0.8341, 0.5746], ["N", 0.5018, 0.3402, 0.5764], ["N", 0.6678, 0.6807, 0.5779], ["N", 0.8441, 0.0042, 0.5729], ["N", 0.6668, 0.1718, 0.5751], ["N", 0.8335, 0.5043, 0.5771], ["N", 0.0044, 0.8402, 0.5765], ["N", 0.9916, 0.3312, 0.5788], ["Ga", 0.1664, 0.6656, 0.5352], ["Ga", 0.3323, 0.0012, 0.534], ["Ga", 0.1672, 0.1678, 0.5353], ["Ga", 0.3341, 0.5004, 0.5355], ["Ga", 0.4985, 0.8313, 0.5335], ["Ga", 0.4998, 0.3342, 0.5355], ["Ga", 0.6639, 0.6672, 0.5347], ["Ga", 0.8355, 0.0007, 0.5332], ["Ga", 0.6681, 0.1688, 0.5337], ["Ga", 0.8341, 0.4984, 0.5348], ["Ga", 0.0026, 0.8366, 0.5343], ["Ga", 0.9995, 0.3335, 0.5361], ["N", 0.0, 0.5, 0.5215], ["N", 0.1667, 0.8333, 0.5215], ["N", 0.0, 0.0, 0.5215], ["N", 0.1667, 0.3333, 0.5215], ["N", 0.3333, 0.6667, 0.5215], ["N", 0.3333, 0.1667, 0.5215], ["N", 0.5, 0.5, 0.5215], ["N", 0.6667, 0.8333, 0.5215], ["N", 0.5, 0.0, 0.5215], ["N", 0.6667, 0.3333, 0.5215], ["N", 0.8333, 0.6667, 0.5215], ["N", 0.8333, 0.1667, 0.5215], ["Ga", 0.0, 0.5, 0.4804], ["Ga", 0.1667, 0.8333, 0.4804], ["Ga", 0.0, 0.0, 0.4804], ["Ga", 0.1667, 0.3333, 0.4804], ["Ga", 0.3333, 0.6667, 0.4804], ["Ga", 0.3333, 0.1667, 0.4804], ["Ga", 0.5, 0.5, 0.4804], ["Ga", 0.6667, 0.8333, 0.4804], ["Ga", 0.5, 0.0, 0.4804], ["Ga", 0.6667, 0.3333, 0.4804], ["Ga", 0.8333, 0.6667, 0.4804], ["Ga", 0.8333, 0.1667, 0.4804], ["N", 0.1667, 0.6667, 0.467], ["N", 0.3333, 1.0, 0.467], ["N", 0.1667, 0.1667, 0.467], ["N", 0.3333, 0.5, 0.467], ["N", 0.5, 0.8333, 0.467], ["N", 0.5, 0.3333, 0.467], ["N", 0.6667, 0.6667, 0.467], ["N", 0.8333, 1.0, 0.467], ["N", 0.6667, 0.1667, 0.467], ["N", 0.8333, 0.5, 0.467], ["N", 0.0, 0.8333, 0.467], ["N", 1.0, 0.3333, 0.467], ["Ga", 0.1667, 0.6667, 0.4258], ["Ga", 0.3333, 1.0, 0.4258], ["Ga", 0.1667, 0.1667, 0.4258], ["Ga", 0.3333, 0.5, 0.4258], ["Ga", 0.5, 0.8333, 0.4258], ["Ga", 0.5, 0.3333, 0.4258], ["Ga", 0.6667, 0.6667, 0.4258], ["Ga", 0.8333, 1.0, 0.4258], ["Ga", 0.6667, 0.1667, 0.4258], ["Ga", 0.8333, 0.5, 0.4258], ["Ga", 0.0, 0.8333, 0.4258], ["Ga", 1.0, 0.3333, 0.4258], ["N", 0.0, 0.5, 0.4124], ["N", 0.1667, 0.8333, 0.4124], ["N", 0.0, 0.0, 0.4124], ["N", 0.1667, 0.3333, 0.4124], ["N", 0.3333, 0.6667, 0.4124], ["N", 0.3333, 0.1667, 0.4124], ["N", 0.5, 0.5, 0.4124], ["N", 0.6667, 0.8333, 0.4124], ["N", 0.5, 0.0, 0.4124], ["N", 0.6667, 0.3333, 0.4124], ["N", 0.8333, 0.6667, 0.4124], ["N", 0.8333, 0.1667, 0.4124], ["Ga", 0.0, 0.5, 0.3713], ["Ga", 0.1667, 0.8333, 0.3713], ["Ga", 0.0, 0.0, 0.3713], ["Ga", 0.1667, 0.3333, 0.3713], ["Ga", 0.3333, 0.6667, 0.3713], ["Ga", 0.3333, 0.1667, 0.3713], ["Ga", 0.5, 0.5, 0.3713], ["Ga", 0.6667, 0.8333, 0.3713], ["Ga", 0.5, 0.0, 0.3713], ["Ga", 0.6667, 0.3333, 0.3713], ["Ga", 0.8333, 0.6667, 0.3713], ["Ga", 0.8333, 0.1667, 0.3713], ["N", 0.1667, 0.6667, 0.3578], ["N", 0.3333, 1.0, 0.3578], ["N", 0.1667, 0.1667, 0.3578], ["N", 0.3333, 0.5, 0.3578], ["N", 0.5, 0.8333, 0.3578], ["N", 0.5, 0.3333, 0.3578], ["N", 0.6667, 0.6667, 0.3578], ["N", 0.8333, 1.0, 0.3578], ["N", 0.6667, 0.1667, 0.3578], ["N", 0.8333, 0.5, 0.3578], ["N", 0.0, 0.8333, 0.3578], ["N", 1.0, 0.3333, 0.3578], ["H", 0.3333, 1.0, 0.3364], ["H", 0.1667, 0.1667, 0.3364], ["H", 0.3333, 0.5, 0.3364], ["H", 0.5, 0.8333, 0.3364], ["H", 0.6667, 0.6667, 0.3364], ["H", 0.6667, 0.1667, 0.3364], ["H", 0.8333, 0.5, 0.3364], ["H", 0.0, 0.8333, 0.3364], ["H", 1.0, 0.3333, 0.3364], ["Ga", 0.0035, 0.4919, 0.0023], ["Ga", 0.1654, 0.8356, 0.0001], ["Ga", 0.9888, 0.9877, 0.0], ["Ga", 0.1632, 0.32, 0.9992], ["Ga", 0.3319, 0.6779, 0.9993], ["Ga", 0.3402, 0.164, 0.9999], ["Ga", 0.5011, 0.496, 0.9991], ["Ga", 0.6658, 0.826, 0.9989], ["Ga", 0.5027, 0.9978, 0.0081], ["Ga", 0.6725, 0.3311, 0.9997], ["Ga", 0.8358, 0.6576, 0.0003], ["Ga", 0.8308, 0.1556, 0.9982], ["N", 0.1652, 0.6685, 0.0141], ["N", 0.3345, 0.9961, 0.0142], ["N", 0.1665, 0.1551, 0.0126], ["N", 0.3311, 0.5006, 0.0105], ["N", 0.503, 0.8308, 0.0142], ["N", 0.5035, 0.3314, 0.0132], ["N", 0.6675, 0.6606, 0.0131], ["N", 0.8275, 0.9926, 0.0138], ["N", 0.6698, 0.1639, 0.0138], ["N", 0.8361, 0.4929, 0.0146], ["N", 0.9975, 0.8283, 0.014], ["N", 0.9981, 0.3208, 0.0134], ["Ga", 0.1666, 0.6673, 0.0548], ["Ga", 0.3315, 0.9995, 0.0557], ["Ga", 0.1662, 0.1648, 0.0541], ["Ga", 0.333, 0.5, 0.0534], ["Ga", 0.5007, 0.8309, 0.0556], ["Ga", 0.5009, 0.3336, 0.0544], ["Ga", 0.6671, 0.6659, 0.0542], ["Ga", 0.8326, 0.9992, 0.0545], ["Ga", 0.6696, 0.1688, 0.0554], ["Ga", 0.8337, 0.4997, 0.055], ["Ga", 0.9993, 0.8327, 0.0547], ["Ga", 0.9997, 0.331, 0.0545], ["N", 0.0, 0.5, 0.068], ["N", 0.1667, 0.8333, 0.068], ["N", 0.0, 0.0, 0.068], ["N", 0.1667, 0.3333, 0.068], ["N", 0.3333, 0.6667, 0.068], ["N", 0.3333, 0.1667, 0.068], ["N", 0.5, 0.5, 0.068], ["N", 0.6667, 0.8333, 0.068], ["N", 0.5, 0.0, 0.068], ["N", 0.6667, 0.3333, 0.068], ["N", 0.8333, 0.6667, 0.068], ["N", 0.8333, 0.1667, 0.068], ["Ga", 0.0, 0.5, 0.1091], ["Ga", 0.1667, 0.8333, 0.1091], ["Ga", 0.0, 0.0, 0.1091], ["Ga", 0.1667, 0.3333, 0.1091], ["Ga", 0.3333, 0.6667, 0.1091], ["Ga", 0.3333, 0.1667, 0.1091], ["Ga", 0.5, 0.5, 0.1091], ["Ga", 0.6667, 0.8333, 0.1091], ["Ga", 0.5, 0.0, 0.1091], ["Ga", 0.6667, 0.3333, 0.1091], ["Ga", 0.8333, 0.6667, 0.1091], ["Ga", 0.8333, 0.1667, 0.1091], ["N", 0.1667, 0.6667, 0.1226], ["N", 0.3333, 1.0, 0.1226], ["N", 0.1667, 0.1667, 0.1226], ["N", 0.3333, 0.5, 0.1226], ["N", 0.5, 0.8333, 0.1226], ["N", 0.5, 0.3333, 0.1226], ["N", 0.6667, 0.6667, 0.1226], ["N", 0.8333, 1.0, 0.1226], ["N", 0.6667, 0.1667, 0.1226], ["N", 0.8333, 0.5, 0.1226], ["N", 0.0, 0.8333, 0.1226], ["N", 1.0, 0.3333, 0.1226], ["Ga", 0.1667, 0.6667, 0.1637], ["Ga", 0.3333, 1.0, 0.1637], ["Ga", 0.1667, 0.1667, 0.1637], ["Ga", 0.3333, 0.5, 0.1637], ["Ga", 0.5, 0.8333, 0.1637], ["Ga", 0.5, 0.3333, 0.1637], ["Ga", 0.6667, 0.6667, 0.1637], ["Ga", 0.8333, 1.0, 0.1637], ["Ga", 0.6667, 0.1667, 0.1637], ["Ga", 0.8333, 0.5, 0.1637], ["Ga", 0.0, 0.8333, 0.1637], ["Ga", 1.0, 0.3333, 0.1637], ["N", 0.0, 0.5, 0.1772], ["N", 0.1667, 0.8333, 0.1772], ["N", 0.0, 0.0, 0.1772], ["N", 0.1667, 0.3333, 0.1772], ["N", 0.3333, 0.6667, 0.1772], ["N", 0.3333, 0.1667, 0.1772], ["N", 0.5, 0.5, 0.1772], ["N", 0.6667, 0.8333, 0.1772], ["N", 0.5, 0.0, 0.1772], ["N", 0.6667, 0.3333, 0.1772], ["N", 0.8333, 0.6667, 0.1772], ["N", 0.8333, 0.1667, 0.1772], ["Ga", 0.0, 0.5, 0.2183], ["Ga", 0.1667, 0.8333, 0.2183], ["Ga", 0.0, 0.0, 0.2183], ["Ga", 0.1667, 0.3333, 0.2183], ["Ga", 0.3333, 0.6667, 0.2183], ["Ga", 0.3333, 0.1667, 0.2183], ["Ga", 0.5, 0.5, 0.2183], ["Ga", 0.6667, 0.8333, 0.2183], ["Ga", 0.5, 0.0, 0.2183], ["Ga", 0.6667, 0.3333, 0.2183], ["Ga", 0.8333, 0.6667, 0.2183], ["Ga", 0.8333, 0.1667, 0.2183], ["N", 0.1667, 0.6667, 0.2317], ["N", 0.3333, 1.0, 0.2317], ["N", 0.1667, 0.1667, 0.2317], ["N", 0.3333, 0.5, 0.2317], ["N", 0.5, 0.8333, 0.2317], ["N", 0.5, 0.3333, 0.2317], ["N", 0.6667, 0.6667, 0.2317], ["N", 0.8333, 1.0, 0.2317], ["N", 0.6667, 0.1667, 0.2317], ["N", 0.8333, 0.5, 0.2317], ["N", 0.0, 0.8333, 0.2317], ["N", 1.0, 0.3333, 0.2317], ["H", 0.3333, 1.0, 0.2532], ["H", 0.1667, 0.1667, 0.2532], ["H", 0.3333, 0.5, 0.2532], ["H", 0.5, 0.8333, 0.2532], ["H", 0.6667, 0.6667, 0.2532], ["H", 0.6667, 0.1667, 0.2532], ["H", 0.8333, 0.5, 0.2532], ["H", 0.0, 0.8333, 0.2532], ["H", 1.0, 0.3333, 0.2532], ["O", 0.3369, 0.7265, 0.9614], ["O", 0.9551, 0.9708, 0.9615], ["Mg", 0.3092, 0.4411, 0.8751], ["La", 0.2305, 0.0553, 0.8586], ["La", 0.5594, 0.9361, 0.778], ["La", 0.9829, 0.1979, 0.7145], ["O", 0.583, 0.9271, 0.6804], ["O", 0.8341, 0.1505, 0.8928], ["La", 0.5342, 0.3184, 0.9325], ["La", 0.2139, 0.9493, 0.78], ["La", 0.4822, 0.314, 0.6621], ["O", 0.3949, 0.1083, 0.9005], ["O", 0.7598, 0.7148, 0.9091], ["O", 0.0566, 0.9952, 0.8187], ["O", 0.4943, 0.4943, 0.6922], ["Mg", 0.614, 0.4306, 0.8398], ["O", 0.0929, 0.6423, 0.9144], ["O", 0.526, 0.8029, 0.7394], ["O", 0.4796, 0.4607, 0.8588], ["La", 0.8789, 0.3572, 0.8187], ["La", 0.3135, 0.2212, 0.7289], ["O", 0.3005, 0.6174, 0.8618], ["O", 0.8873, 0.1614, 0.6681], ["La", 0.82, 0.6475, 0.7934], ["La", 0.8337, 0.9346, 0.8368], ["La", 0.7635, 0.3631, 0.7314], ["O", 0.3439, 0.6865, 0.6281], ["O", 0.3228, 0.1987, 0.7834], ["O", 0.6822, 0.3205, 0.6833], ["O", 0.3234, 0.9654, 0.8247], ["O", 0.1795, 0.3603, 0.6277], ["O", 0.5149, 0.9143, 0.904], ["La", 0.5426, 0.5787, 0.7363], ["La", 0.7817, 0.953, 0.9263], ["La", 0.3043, 0.5192, 0.9426], ["O", 0.7596, 0.4004, 0.7823], ["O", 0.5455, 0.3579, 0.7414], ["O", 0.8829, 0.7706, 0.6642], ["La", 0.6765, 0.1419, 0.6587], ["La", 0.3117, 0.8759, 0.9254], ["O", 0.1423, 0.3896, 0.9024], ["O", 0.1409, 0.8321, 0.8714], ["O", 0.6509, 0.8006, 0.9608], ["O", 0.3338, 0.1621, 0.6283], ["O", 0.4488, 0.5844, 0.9047], ["Mg", 0.1916, 0.7001, 0.6485], ["Mg", 0.0199, 0.6577, 0.9515], ["O", 0.0521, 0.6997, 0.7962], ["O", 0.3792, 0.7331, 0.7964], ["La", 0.9563, 0.8021, 0.7161], ["O", 0.9932, 0.5236, 0.8561], ["O", 0.1781, 0.2638, 0.8527], ["O", 0.5733, 0.4885, 0.8016], ["Mg", 0.6753, 0.9425, 0.7163], ["Mg", 0.0324, 0.2094, 0.8829], ["O", 0.1559, 0.8524, 0.9611], ["La", 0.1513, 0.0915, 0.9394], ["O", 0.2445, 0.6291, 0.6841], ["O", 0.0269, 0.4947, 0.9643], ["O", 0.8756, 0.1404, 0.8181], ["Mg", 0.5338, 0.3194, 0.7819], ["Mg", 0.1242, 0.5369, 0.8846], ["Mg", 0.0608, 0.2042, 0.6494], ["O", 0.1728, 0.7381, 0.7381], ["La", 0.6172, 0.1389, 0.8776], ["O", 0.1087, 0.4296, 0.8013], ["O", 0.6139, 0.7828, 0.8587], ["O", 0.3002, 0.4243, 0.7484], ["La", 0.1432, 0.2361, 0.8053], ["Mg", 0.0857, 0.6021, 0.7064], ["Mg", 0.4648, 0.7461, 0.8842], ["O", 0.7144, 0.3438, 0.903], ["O", 0.1114, 0.0151, 0.7406], ["O", 0.3693, 0.0977, 0.6892], ["La", 0.2039, 0.7241, 0.8318], ["O", 0.7563, 0.1311, 0.7312], ["O", 0.8401, 0.6356, 0.962], ["O", 0.3638, 0.1512, 0.9617], ["O", 0.7682, 0.6298, 0.8474], ["O", 0.6483, 0.2749, 0.8389], ["O", 0.1472, 0.7989, 0.6829], ["O", 0.0168, 0.4178, 0.7279], ["O", 0.7824, 0.6702, 0.7472], ["La", 0.921, 0.6593, 0.8841], ["O", 0.6888, 0.315, 0.9616], ["O", 0.5079, 0.4918, 0.9596], ["O", 0.0373, 0.0439, 0.896], ["O", 0.17, 0.2946, 0.9607], ["La", 0.1618, 0.9828, 0.658], ["O", 0.5298, 0.5174, 0.6306], ["Mg", 0.6894, 0.6565, 0.9474], ["La", 0.8784, 0.3258, 0.9331], ["La", 0.3618, 0.8852, 0.7093], ["O", 0.1743, 0.2254, 0.6834], ["O", 0.0085, 0.5404, 0.6312], ["La", 0.4903, 0.626, 0.8212], ["Mg", 0.6198, 0.628, 0.8801], ["O", 0.6684, 0.3215, 0.6282], ["O", 0.1867, 0.8465, 0.6261], ["O", 0.8381, 0.9326, 0.7045], ["O", 0.7019, 0.0039, 0.6167], ["O", 0.8122, 0.1314, 0.9594], ["O", 0.4227, 0.0018, 0.7557], ["La", 0.833, 0.5423, 0.657], ["La", 0.7724, 0.8902, 0.6577], ["O", 0.9902, 0.024, 0.6287], ["La", 0.1978, 0.5627, 0.762], ["La", 0.3391, 0.5228, 0.6604], ["O", 0.6924, 0.8053, 0.8007], ["O", 0.8966, 0.5659, 0.7023]]}, "structure_after_r2scan": {"lattice_angstrom": [[9.567, 5.524, 0.0], [-9.567, 5.524, 0.0], [0.0, 0.0, 47.591]], "sites_fractional": [["Ga", 0.0021, 0.5058, 0.5931], ["Ga", 0.1739, 0.8365, 0.5891], ["Ga", 0.003, 0.0092, 0.5906], ["Ga", 0.1678, 0.3377, 0.5907], ["Ga", 0.331, 0.6673, 0.5907], ["Ga", 0.3357, 0.1706, 0.5908], ["Ga", 0.5001, 0.5042, 0.5931], ["Ga", 0.6674, 0.8542, 0.5866], ["Ga", 0.5097, 0.0018, 0.586], ["Ga", 0.6631, 0.3366, 0.5902], ["Ga", 0.8358, 0.6748, 0.5827], ["Ga", 0.8203, 0.1553, 0.5878], ["N", 0.165, 0.6658, 0.5757], ["N", 0.3417, 0.0057, 0.5762], ["N", 0.169, 0.1709, 0.5764], ["N", 0.3355, 0.5032, 0.5766], ["N", 0.4946, 0.8308, 0.5741], ["N", 0.5003, 0.3401, 0.5765], ["N", 0.6676, 0.6787, 0.578], ["N", 0.8406, 0.0039, 0.5735], ["N", 0.6668, 0.1747, 0.5744], ["N", 0.8334, 0.5048, 0.5769], ["N", 0.0051, 0.8416, 0.5765], ["N", 0.9919, 0.3317, 0.5785], ["Ga", 0.1665, 0.6658, 0.5355], ["Ga", 0.3345, 0.0016, 0.5351], ["Ga", 0.1674, 0.1679, 0.5357], ["Ga", 0.3337, 0.5003, 0.536], ["Ga", 0.4976, 0.8318, 0.5337], ["Ga", 0.4994, 0.3341, 0.5359], ["Ga", 0.664, 0.667, 0.535], ["Ga", 0.8354, 0.0009, 0.5336], ["Ga", 0.6668, 0.1682, 0.534], ["Ga", 0.8339, 0.4985, 0.5351], ["Ga", 0.0027, 0.8367, 0.5347], ["Ga", 0.9995, 0.3337, 0.5363], ["N", 0.0, 0.5, 0.5215], ["N", 0.1667, 0.8333, 0.5215], ["N", 0.0, 0.0, 0.5215], ["N", 0.1667, 0.3333, 0.5215], ["N", 0.3333, 0.6667, 0.5215], ["N", 0.3333, 0.1667, 0.5215], ["N", 0.5, 0.5, 0.5215], ["N", 0.6667, 0.8333, 0.5215], ["N", 0.5, 0.0, 0.5215], ["N", 0.6667, 0.3333, 0.5215], ["N", 0.8333, 0.6667, 0.5215], ["N", 0.8333, 0.1667, 0.5215], ["Ga", 0.0, 0.5, 0.4804], ["Ga", 0.1667, 0.8333, 0.4804], ["Ga", 0.0, 0.0, 0.4804], ["Ga", 0.1667, 0.3333, 0.4804], ["Ga", 0.3333, 0.6667, 0.4804], ["Ga", 0.3333, 0.1667, 0.4804], ["Ga", 0.5, 0.5, 0.4804], ["Ga", 0.6667, 0.8333, 0.4804], ["Ga", 0.5, 0.0, 0.4804], ["Ga", 0.6667, 0.3333, 0.4804], ["Ga", 0.8333, 0.6667, 0.4804], ["Ga", 0.8333, 0.1667, 0.4804], ["N", 0.1667, 0.6667, 0.467], ["N", 0.3333, 1.0, 0.467], ["N", 0.1667, 0.1667, 0.467], ["N", 0.3333, 0.5, 0.467], ["N", 0.5, 0.8333, 0.467], ["N", 0.5, 0.3333, 0.467], ["N", 0.6667, 0.6667, 0.467], ["N", 0.8333, 1.0, 0.467], ["N", 0.6667, 0.1667, 0.467], ["N", 0.8333, 0.5, 0.467], ["N", 0.0, 0.8333, 0.467], ["N", 1.0, 0.3333, 0.467], ["Ga", 0.1667, 0.6667, 0.4258], ["Ga", 0.3333, 1.0, 0.4258], ["Ga", 0.1667, 0.1667, 0.4258], ["Ga", 0.3333, 0.5, 0.4258], ["Ga", 0.5, 0.8333, 0.4258], ["Ga", 0.5, 0.3333, 0.4258], ["Ga", 0.6667, 0.6667, 0.4258], ["Ga", 0.8333, 1.0, 0.4258], ["Ga", 0.6667, 0.1667, 0.4258], ["Ga", 0.8333, 0.5, 0.4258], ["Ga", 0.0, 0.8333, 0.4258], ["Ga", 1.0, 0.3333, 0.4258], ["N", 0.0, 0.5, 0.4124], ["N", 0.1667, 0.8333, 0.4124], ["N", 0.0, 0.0, 0.4124], ["N", 0.1667, 0.3333, 0.4124], ["N", 0.3333, 0.6667, 0.4124], ["N", 0.3333, 0.1667, 0.4124], ["N", 0.5, 0.5, 0.4124], ["N", 0.6667, 0.8333, 0.4124], ["N", 0.5, 0.0, 0.4124], ["N", 0.6667, 0.3333, 0.4124], ["N", 0.8333, 0.6667, 0.4124], ["N", 0.8333, 0.1667, 0.4124], ["Ga", 0.0, 0.5, 0.3713], ["Ga", 0.1667, 0.8333, 0.3713], ["Ga", 0.0, 0.0, 0.3713], ["Ga", 0.1667, 0.3333, 0.3713], ["Ga", 0.3333, 0.6667, 0.3713], ["Ga", 0.3333, 0.1667, 0.3713], ["Ga", 0.5, 0.5, 0.3713], ["Ga", 0.6667, 0.8333, 0.3713], ["Ga", 0.5, 0.0, 0.3713], ["Ga", 0.6667, 0.3333, 0.3713], ["Ga", 0.8333, 0.6667, 0.3713], ["Ga", 0.8333, 0.1667, 0.3713], ["N", 0.1667, 0.6667, 0.3578], ["N", 0.3333, 1.0, 0.3578], ["N", 0.1667, 0.1667, 0.3578], ["N", 0.3333, 0.5, 0.3578], ["N", 0.5, 0.8333, 0.3578], ["N", 0.5, 0.3333, 0.3578], ["N", 0.6667, 0.6667, 0.3578], ["N", 0.8333, 1.0, 0.3578], ["N", 0.6667, 0.1667, 0.3578], ["N", 0.8333, 0.5, 0.3578], ["N", 0.0, 0.8333, 0.3578], ["N", 1.0, 0.3333, 0.3578], ["H", 0.3333, 1.0, 0.3364], ["H", 0.1667, 0.1667, 0.3364], ["H", 0.3333, 0.5, 0.3364], ["H", 0.5, 0.8333, 0.3364], ["H", 0.6667, 0.6667, 0.3364], ["H", 0.6667, 0.1667, 0.3364], ["H", 0.8333, 0.5, 0.3364], ["H", 0.0, 0.8333, 0.3364], ["H", 1.0, 0.3333, 0.3364], ["Ga", 0.0019, 0.4919, 0.0025], ["Ga", 0.1644, 0.8347, 0.9993], ["Ga", 0.9896, 0.9891, 0.9996], ["Ga", 0.1628, 0.3219, 0.9997], ["Ga", 0.3307, 0.6782, 0.9992], ["Ga", 0.3372, 0.1641, 0.9996], ["Ga", 0.4983, 0.4967, 0.9991], ["Ga", 0.6655, 0.8278, 0.999], ["Ga", 0.5013, 0.9981, 0.0068], ["Ga", 0.6701, 0.3312, 0.9994], ["Ga", 0.8334, 0.6585, 0.0004], ["Ga", 0.8308, 0.1568, 0.9977], ["N", 0.1639, 0.6686, 0.0143], ["N", 0.3332, 0.9963, 0.0138], ["N", 0.1652, 0.1563, 0.013], ["N", 0.3298, 0.5016, 0.0112], ["N", 0.5023, 0.8319, 0.0142], ["N", 0.5016, 0.3318, 0.0131], ["N", 0.6657, 0.6614, 0.0133], ["N", 0.8282, 0.994, 0.0137], ["N", 0.6689, 0.1642, 0.0136], ["N", 0.8341, 0.4932, 0.0146], ["N", 0.997, 0.8289, 0.0139], ["N", 0.9971, 0.3211, 0.0137], ["Ga", 0.1664, 0.6675, 0.0547], ["Ga", 0.3314, 0.9994, 0.0552], ["Ga", 0.166, 0.1648, 0.054], ["Ga", 0.3328, 0.5003, 0.0533], ["Ga", 0.5007, 0.8315, 0.0552], ["Ga", 0.5006, 0.3337, 0.0541], ["Ga", 0.6668, 0.666, 0.054], ["Ga", 0.8328, 0.9996, 0.0542], ["Ga", 0.6693, 0.1685, 0.0549], ["Ga", 0.8333, 0.4996, 0.0548], ["Ga", 0.9993, 0.8329, 0.0543], ["Ga", 0.9995, 0.3309, 0.0544], ["N", 0.0, 0.5, 0.068], ["N", 0.1667, 0.8333, 0.068], ["N", 0.0, 0.0, 0.068], ["N", 0.1667, 0.3333, 0.068], ["N", 0.3333, 0.6667, 0.068], ["N", 0.3333, 0.1667, 0.068], ["N", 0.5, 0.5, 0.068], ["N", 0.6667, 0.8333, 0.068], ["N", 0.5, 0.0, 0.068], ["N", 0.6667, 0.3333, 0.068], ["N", 0.8333, 0.6667, 0.068], ["N", 0.8333, 0.1667, 0.068], ["Ga", 0.0, 0.5, 0.1091], ["Ga", 0.1667, 0.8333, 0.1091], ["Ga", 0.0, 0.0, 0.1091], ["Ga", 0.1667, 0.3333, 0.1091], ["Ga", 0.3333, 0.6667, 0.1091], ["Ga", 0.3333, 0.1667, 0.1091], ["Ga", 0.5, 0.5, 0.1091], ["Ga", 0.6667, 0.8333, 0.1091], ["Ga", 0.5, 0.0, 0.1091], ["Ga", 0.6667, 0.3333, 0.1091], ["Ga", 0.8333, 0.6667, 0.1091], ["Ga", 0.8333, 0.1667, 0.1091], ["N", 0.1667, 0.6667, 0.1226], ["N", 0.3333, 1.0, 0.1226], ["N", 0.1667, 0.1667, 0.1226], ["N", 0.3333, 0.5, 0.1226], ["N", 0.5, 0.8333, 0.1226], ["N", 0.5, 0.3333, 0.1226], ["N", 0.6667, 0.6667, 0.1226], ["N", 0.8333, 1.0, 0.1226], ["N", 0.6667, 0.1667, 0.1226], ["N", 0.8333, 0.5, 0.1226], ["N", 0.0, 0.8333, 0.1226], ["N", 1.0, 0.3333, 0.1226], ["Ga", 0.1667, 0.6667, 0.1637], ["Ga", 0.3333, 1.0, 0.1637], ["Ga", 0.1667, 0.1667, 0.1637], ["Ga", 0.3333, 0.5, 0.1637], ["Ga", 0.5, 0.8333, 0.1637], ["Ga", 0.5, 0.3333, 0.1637], ["Ga", 0.6667, 0.6667, 0.1637], ["Ga", 0.8333, 1.0, 0.1637], ["Ga", 0.6667, 0.1667, 0.1637], ["Ga", 0.8333, 0.5, 0.1637], ["Ga", 0.0, 0.8333, 0.1637], ["Ga", 1.0, 0.3333, 0.1637], ["N", 0.0, 0.5, 0.1772], ["N", 0.1667, 0.8333, 0.1772], ["N", 0.0, 0.0, 0.1772], ["N", 0.1667, 0.3333, 0.1772], ["N", 0.3333, 0.6667, 0.1772], ["N", 0.3333, 0.1667, 0.1772], ["N", 0.5, 0.5, 0.1772], ["N", 0.6667, 0.8333, 0.1772], ["N", 0.5, 0.0, 0.1772], ["N", 0.6667, 0.3333, 0.1772], ["N", 0.8333, 0.6667, 0.1772], ["N", 0.8333, 0.1667, 0.1772], ["Ga", 0.0, 0.5, 0.2183], ["Ga", 0.1667, 0.8333, 0.2183], ["Ga", 0.0, 0.0, 0.2183], ["Ga", 0.1667, 0.3333, 0.2183], ["Ga", 0.3333, 0.6667, 0.2183], ["Ga", 0.3333, 0.1667, 0.2183], ["Ga", 0.5, 0.5, 0.2183], ["Ga", 0.6667, 0.8333, 0.2183], ["Ga", 0.5, 0.0, 0.2183], ["Ga", 0.6667, 0.3333, 0.2183], ["Ga", 0.8333, 0.6667, 0.2183], ["Ga", 0.8333, 0.1667, 0.2183], ["N", 0.1667, 0.6667, 0.2317], ["N", 0.3333, 1.0, 0.2317], ["N", 0.1667, 0.1667, 0.2317], ["N", 0.3333, 0.5, 0.2317], ["N", 0.5, 0.8333, 0.2317], ["N", 0.5, 0.3333, 0.2317], ["N", 0.6667, 0.6667, 0.2317], ["N", 0.8333, 1.0, 0.2317], ["N", 0.6667, 0.1667, 0.2317], ["N", 0.8333, 0.5, 0.2317], ["N", 0.0, 0.8333, 0.2317], ["N", 1.0, 0.3333, 0.2317], ["H", 0.3333, 1.0, 0.2532], ["H", 0.1667, 0.1667, 0.2532], ["H", 0.3333, 0.5, 0.2532], ["H", 0.5, 0.8333, 0.2532], ["H", 0.6667, 0.6667, 0.2532], ["H", 0.6667, 0.1667, 0.2532], ["H", 0.8333, 0.5, 0.2532], ["H", 0.0, 0.8333, 0.2532], ["H", 1.0, 0.3333, 0.2532], ["O", 0.3332, 0.7235, 0.9618], ["O", 0.9601, 0.9758, 0.9612], ["Mg", 0.2943, 0.4333, 0.8746], ["La", 0.2149, 0.0542, 0.8577], ["La", 0.5525, 0.9356, 0.7773], ["La", 0.9658, 0.1838, 0.7165], ["O", 0.5666, 0.921, 0.6808], ["O", 0.8161, 0.1507, 0.8929], ["La", 0.5254, 0.3227, 0.9324], ["La", 0.1998, 0.944, 0.7799], ["La", 0.4753, 0.314, 0.6632], ["O", 0.3755, 0.1148, 0.9004], ["O", 0.7472, 0.7084, 0.9085], ["O", 0.0384, 0.9863, 0.8183], ["O", 0.4736, 0.4864, 0.6927], ["Mg", 0.5982, 0.427, 0.8388], ["O", 0.0644, 0.6185, 0.9143], ["O", 0.5043, 0.7913, 0.7392], ["O", 0.4642, 0.4551, 0.8582], ["La", 0.8662, 0.3535, 0.818], ["La", 0.2989, 0.2164, 0.7292], ["O", 0.2851, 0.6107, 0.8619], ["O", 0.8681, 0.1512, 0.6688], ["La", 0.808, 0.6435, 0.7935], ["La", 0.8158, 0.929, 0.8357], ["La", 0.7499, 0.354, 0.7321], ["O", 0.3406, 0.6884, 0.6282], ["O", 0.308, 0.1926, 0.784], ["O", 0.6699, 0.3134, 0.6837], ["O", 0.3033, 0.9622, 0.8254], ["O", 0.1684, 0.3544, 0.6283], ["O", 0.4887, 0.9122, 0.9012], ["La", 0.5299, 0.5729, 0.7377], ["La", 0.7811, 0.9558, 0.9254], ["La", 0.2917, 0.5208, 0.9417], ["O", 0.7449, 0.3942, 0.7819], ["O", 0.5312, 0.3511, 0.7412], ["O", 0.865, 0.762, 0.6635], ["La", 0.6579, 0.1341, 0.659], ["La", 0.2874, 0.8767, 0.9207], ["O", 0.1268, 0.3801, 0.902], ["O", 0.138, 0.8359, 0.8763], ["O", 0.6558, 0.8077, 0.961], ["O", 0.3282, 0.1628, 0.6287], ["O", 0.4372, 0.58, 0.9044], ["Mg", 0.1864, 0.7017, 0.6488], ["Mg", 0.011, 0.6528, 0.9516], ["O", 0.0396, 0.6953, 0.7967], ["O", 0.3634, 0.7329, 0.7969], ["La", 0.9423, 0.7959, 0.7162], ["O", 0.9793, 0.5193, 0.8552], ["O", 0.1608, 0.2555, 0.852], ["O", 0.5591, 0.4852, 0.8005], ["Mg", 0.6566, 0.9312, 0.7166], ["Mg", 0.0121, 0.2049, 0.8813], ["O", 0.1504, 0.846, 0.9606], ["La", 0.1482, 0.1045, 0.9376], ["O", 0.234, 0.6262, 0.6846], ["O", 0.0205, 0.4913, 0.9648], ["O", 0.856, 0.1364, 0.8182], ["Mg", 0.519, 0.3123, 0.7818], ["Mg", 0.1075, 0.527, 0.8838], ["Mg", 0.0444, 0.2002, 0.6505], ["O", 0.1545, 0.7328, 0.738], ["La", 0.6037, 0.1419, 0.8771], ["O", 0.0967, 0.4246, 0.801], ["O", 0.6004, 0.7778, 0.8584], ["O", 0.2878, 0.4193, 0.75], ["La", 0.1264, 0.2285, 0.8037], ["Mg", 0.0711, 0.5927, 0.7066], ["Mg", 0.451, 0.7416, 0.8836], ["O", 0.7056, 0.3529, 0.9026], ["O", 0.0913, 0.014, 0.7409], ["O", 0.3557, 0.093, 0.6889], ["La", 0.1908, 0.7212, 0.8322], ["O", 0.739, 0.114, 0.7347], ["O", 0.8336, 0.6356, 0.9623], ["O", 0.3543, 0.1523, 0.9615], ["O", 0.7537, 0.6252, 0.8469], ["O", 0.631, 0.2704, 0.8382], ["O", 0.1309, 0.7927, 0.6823], ["O", 0.0018, 0.4073, 0.7282], ["O", 0.7698, 0.6668, 0.7475], ["La", 0.9045, 0.6516, 0.8841], ["O", 0.6791, 0.3128, 0.9614], ["O", 0.5026, 0.4951, 0.96], ["O", 0.0092, 0.039, 0.8966], ["O", 0.1701, 0.2998, 0.9615], ["La", 0.1533, 0.9829, 0.6583], ["O", 0.5215, 0.5168, 0.631], ["Mg", 0.6833, 0.6577, 0.9472], ["La", 0.8697, 0.3295, 0.9323], ["La", 0.3465, 0.8807, 0.7099], ["O", 0.1544, 0.2128, 0.6842], ["O", 0.0066, 0.542, 0.6307], ["La", 0.4735, 0.6216, 0.8205], ["Mg", 0.6063, 0.6224, 0.8794], ["O", 0.6646, 0.3227, 0.6281], ["O", 0.1855, 0.8495, 0.6263], ["O", 0.8181, 0.9202, 0.7045], ["O", 0.6771, 0.0045, 0.6148], ["O", 0.8141, 0.1361, 0.9592], ["O", 0.4098, 0.0012, 0.7552], ["La", 0.8294, 0.5391, 0.6573], ["La", 0.7583, 0.8854, 0.6583], ["O", 0.9782, 0.0228, 0.6286], ["La", 0.1884, 0.5612, 0.7621], ["La", 0.3272, 0.52, 0.6609], ["O", 0.6725, 0.8025, 0.7995], ["O", 0.8821, 0.5584, 0.7028]]}, "definitions": "The barrier for holes is the channel's valence edge less the insulator's, and that for electrons is the insulator's conduction edge less the channel's. By our own rule, the glass's valence edge passes over one filled level for every 20 anions, which in oxides usually puts it 0.2 to 0.7 eV under the highest, and with nitrogen can put it further. Its conduction edge passes over up to as many empty levels that are spread over fewer than ten atoms.", "run_times": ["r²SCAN and HSE06 on the channel's crystal (4 atoms): 11 s on 16 vCPUs (Intel Xeon).", "melt, quench and vibrations of the glass with PET-MAD, 6 runs (101 atoms): 1,826 to 1,907 s each on 4 vCPUs (AMD EPYC).", "r²SCAN relaxation of the glass in the DFT code, 6 runs (101 atoms): 114 to 884 s each on 16 vCPUs (AMD EPYC, Intel Xeon).", "levels of the glass in the DFT code, once with HSE06 and twice with dielectric-dependent PBE0, 6 runs (101 atoms): 288 to 979 s each on 16 vCPUs (AMD EPYC, Intel Xeon).", "melt and quench of the insulator on the channel with PET-MAD, 10 runs (278 atoms): 1,126 to 1,823 s each on 16 vCPUs (AMD EPYC, Intel Xeon).", "r²SCAN relaxation of the stack in the DFT code, 10 runs (368 atoms): 486 to 1,541 s each on 16 vCPUs (Intel Xeon)."]}